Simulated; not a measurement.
{"material": "ZrO2, as a (111) film at +1% biaxial strain", "series": ["Fluorite oxides, in a cell of 32 formula units, as a (111) film at +1% strain: the host changes", "ZrO2, in a cell of 32 formula units, as a film at +1% strain: the film's plane changes", "ZrO2, in a cell of 32 formula units, as a (111) film: the strain changes"], "method": "Plane-wave PAW DFT in our DFT code, with static nuclei, in a neutral periodic cell of 32 formula units, Zr32O64. Structures were searched with the learned potential PET-MAD, which also proposed the steps, and relaxed on r²SCAN+rVV10's forces at the k-point (¼, ¼, ¼). Values in r²SCAN, PBEsol and LDA are each relaxed again in that functional, on its own lattice, and HSE06's are single points on the r²SCAN+rVV10 structures. Energies, gaps and charges are taken on four k-points that include Γ, after a search for lower electronic states, which also tries spin in the main method, and in the others if the gap is narrow. A gap is between the last filled and the first empty level there, a defect's included. The smooth cutoff is centred at 570 eV, or 510 eV in HSE06. The film is a bulk cell with no surfaces, whose plane is held at this strain from the same composition's stress-free polar phase (positive is tensile). It can stretch and shear out of that plane. The polar phase's long axis is a, its polar and spacer layers alternate along b, and its polar axis is c. Space groups are those of the pure oxides. The starting state was tested for a plateau by relaxing its atoms further, towards 0.001 eV/Å, and then its cell if they moved, and any fall of over 0.5 meV per formula unit was kept. The reversed states and any minimum on a route weren't tested so. Coordinations are Hoppe's effective ones, with their weighted bond lengths. Uniform reversal is a climbing elastic band on which the rows of anions along c are held in step, as is the ions' net shift along a and b. The atoms are otherwise free. A barrier is its top over the starting state. That top wasn't tested for a second unstable direction, so a lower way may lie beside it. The polarisation is half the charge that a reversal moves along c, by Berry phases. Those phases, and the images' and the reversed state's energies, are at (¼, ¼, ¼). The steepest slope is the field along c at which the band's own path would run downhill throughout. Nothing is relaxed in a field, so it only estimates the intrinsic coercive field. Real films switch by nuclei and moving walls, at lower fields. The free path holds no atoms, and its barrier depends on the cell's size. It was searched with PET-MAD, on which its way between the saddles rests. The other methods have only the saddle that is highest in the main one.", "known_errors": ["The checks against measurements give mean differences, for r²SCAN+rVV10 unless another method is named. Our marks were set beforehand. A value's is in brackets, and changes between compositions or stresses have to be within 50% of their size, with 80% going the right way.", "The polarisation by the tetragonal route, against spontaneous ones inferred from Y-doped HfO2 films: 12% off on 3 values (mark 20%). This met our marks.", "That polarisation, against √3 times the remanent one of (111) HfO2 films with Ce, Y or Zr: 2.1 times as large on 5 values (mark 20%); the changes are 46% off; 2 of 2 go the right way. This missed our marks. A remanent value counts only the part of a film that is polar and switches.", "The steepest slope of a uniform reversal's energy against its polarisation, on the route where it's least, against the coercive fields along c of (111) HfO2 films with Ce, Y or Zr: 7.7 times as large on 5 values (mark 50%). This missed our marks. Films switch by nuclei and moving walls.", "Barriers have no measured values. Other dopants weren't checked, nor the effects of vacancies or strain.", "VASP's r²SCAN+rVV10 differs by 4% on 22 barriers (of 74 meV per formula unit on average).", "In undoped crystals, on 24 barriers (of 106 meV per formula unit on average), the differences from the RPA are 5% for r²SCAN+rVV10, 7% for r²SCAN, 5% for PBEsol, 9% for LDA and 12% for HSE06.", "The free path is searched twice, the second time harder, and the lower sound one is kept. ", "Our DFT code warns that the Berry phases' mesh is coarse, but 2×2×4 k-points changed 15 polarisations by 0.3% at most.", "Another quasi-random arrangement of the dopants changed 48 uniform barriers by 11% on average, and 37 meV per formula unit at most."], "doubts": ["Some of these results are doubtful; see the notes after them."], "starting_state": {"r²SCAN+rVV10": {"a_b_c_A": [5.296, 5.08, 5.099], "angles_deg": [90.7, 90.7, 90.7], "volume_per_cation_site_A3": 34.29, "by_element": {"Zr": {"coordination": 6.7, "bond_A": 2.152, "bader_charge_e": 2.69}, "O": {"coordination": 3.4, "bond_A": 2.151, "bader_charge_e": -1.35}}, "mean_anion_shifts_from_fluorite_A": {"tetragonal_along_a": 0.362, "polar_along_c": 0.278, "antipolar_along_c": 0.272}, "mean_stress_in_the_plane_GPa": 3.4}, "gap_eV": {"r²SCAN+rVV10": 4.38, "HSE06": 5.5}}, "uniform_reversal": {"by the tetragonal structure": {"motion": "The threefold oxygens go back through their fluorite sites, and the same layers end polar.", "barrier_meV_per_formula_unit": {"r²SCAN+rVV10": 38.5, "r²SCAN": 36.9, "PBEsol": 38.2, "LDA": 36.3, "HSE06": 37.4}, "polarisation_uC_per_cm2": {"r²SCAN+rVV10": 51.0, "r²SCAN": 48.8, "PBEsol": 51.9, "LDA": 54.1}, "steepest_slope_as_a_field_there_and_back_MV_per_cm": {"r²SCAN+rVV10": [10.3, 10.4], "r²SCAN": [10.0, 10.2], "PBEsol": [10.0, 10.5], "LDA": [10.4, 10.4]}, "reversed_state's_energy_meV_per_formula_unit": {"r²SCAN+rVV10": 0.0, "r²SCAN": 0.0, "PBEsol": 0.0, "LDA": 0.0}, "r²SCAN+rVV10": {"tetragonal_minimum": "yes", "polarisation_normal_to_the_film_uC_per_cm2": 29.4, "anions'_mean_travel_against_the_cations_A": 0.556, "effective_charge_of_an_anion_over_that_travel_e": -1.97, "images": {"charge_switched_uC_per_cm2": [0.0, 7.2, 13.8, 20.8, 28.1, 38.2, 50.3, 63.3, 74.1, 81.1, 88.2, 94.9, 102.1], "energy_meV_per_formula_unit": [0.0, 6.4, 20.5, 33.5, 38.2, 32.5, 26.2, 32.4, 38.5, 33.9, 20.8, 6.5, 0.0], "largest_force_left_eV_per_A": 0.03}}, "top": {"r²SCAN+rVV10": {"a_b_c_A": [5.26, 5.101, 5.103], "angles_deg": [90.5, 91.1, 90.8], "volume_per_cation_site_A3": 34.21, "by_element": {"Zr": {"coordination": 6.3, "bond_A": 2.138, "bader_charge_e": 2.69}, "O": {"coordination": 3.2, "bond_A": 2.138, "bader_charge_e": -1.35}}, "mean_anion_shifts_from_fluorite_A": {"tetragonal_along_a": 0.313, "polar_along_c": -0.118, "antipolar_along_c": -0.089}, "mean_stress_in_the_plane_GPa": 1.8}, "gap_eV": {"r²SCAN+rVV10": 4.65, "HSE06": 5.78}}}, "with the layers changing roles": {"motion": "The spacer layers turn polar as the polar ones turn into spacers. Halfway is the Pbcn structure, or the tetragonal one where the antipolar shift vanishes.", "barrier_meV_per_formula_unit": {"r²SCAN+rVV10": 38.3, "r²SCAN": 36.9, "PBEsol": 38.0, "LDA": 36.2, "HSE06": 37.0}, "polarisation_uC_per_cm2": {"r²SCAN+rVV10": 51.1, "r²SCAN": 48.8, "PBEsol": 51.9, "LDA": 54.1}, "steepest_slope_as_a_field_there_and_back_MV_per_cm": {"r²SCAN+rVV10": [10.3, 10.3], "r²SCAN": [9.6, 9.6], "PBEsol": [10.2, 10.2], "LDA": [10.5, 10.5]}, "reversed_state's_energy_meV_per_formula_unit": {"r²SCAN+rVV10": 0.0, "r²SCAN": 0.0, "PBEsol": 0.0, "LDA": 0.0}, "antipolar_shift_near_halfway_A": {"r²SCAN+rVV10": 0.01, "r²SCAN": 0.0, "PBEsol": 0.0, "LDA": 0.0}, "r²SCAN+rVV10": {"polarisation_normal_to_the_film_uC_per_cm2": 29.4, "anions'_mean_travel_against_the_cations_A": 0.556, "effective_charge_of_an_anion_over_that_travel_e": -1.97, "images": {"charge_switched_uC_per_cm2": [0.0, 8.1, 16.6, 27.9, 30.1, 38.4, 49.6, 60.3, 67.7, 74.5, 85.9, 94.0, 102.1], "energy_meV_per_formula_unit": [0.0, 8.4, 26.5, 38.3, 38.0, 32.3, 26.4, 29.6, 35.8, 38.3, 25.7, 8.4, 0.0], "largest_force_left_eV_per_A": 0.06}}, "top": {"r²SCAN+rVV10": {"a_b_c_A": [5.261, 5.1, 5.102], "angles_deg": [90.5, 91.0, 90.8], "volume_per_cation_site_A3": 34.21, "by_element": {"Zr": {"coordination": 6.3, "bond_A": 2.138, "bader_charge_e": 2.69}, "O": {"coordination": 3.2, "bond_A": 2.138, "bader_charge_e": -1.35}}, "mean_anion_shifts_from_fluorite_A": {"tetragonal_along_a": 0.313, "polar_along_c": 0.118, "antipolar_along_c": 0.09}, "mean_stress_in_the_plane_GPa": 1.8}, "gap_eV": {"r²SCAN+rVV10": 4.66, "HSE06": 5.78}}}, "across the cation planes": {"motion": "The threefold oxygens go on through a plane of cations, by the Pbcm structure. That moves charge the opposite way to the other two routes.", "barrier_meV_per_formula_unit": {"r²SCAN+rVV10": 141.1, "r²SCAN": 153.2, "PBEsol": 145.4, "LDA": 145.5, "HSE06": 174.1}, "polarisation_uC_per_cm2": {"r²SCAN+rVV10": 68.1, "r²SCAN": 69.7, "PBEsol": 67.8, "LDA": 67.5}, "steepest_slope_as_a_field_there_and_back_MV_per_cm": {"r²SCAN+rVV10": [14.3, 14.3], "r²SCAN": [15.0, 15.0], "PBEsol": [14.8, 14.8], "LDA": [15.2, 15.3]}, "reversed_state's_energy_meV_per_formula_unit": {"r²SCAN+rVV10": 0.0, "r²SCAN": 0.0, "PBEsol": 0.0, "LDA": 0.0}, "r²SCAN+rVV10": {"polarisation_normal_to_the_film_uC_per_cm2": 39.3, "anions'_mean_travel_against_the_cations_A": 0.719, "effective_charge_of_an_anion_over_that_travel_e": -2.03, "images": {"charge_switched_uC_per_cm2": [0.0, 8.6, 19.9, 34.2, 50.5, 68.1, 85.7, 102.0, 116.3, 127.6, 136.2], "energy_meV_per_formula_unit": [0.0, 8.7, 36.7, 80.0, 122.4, 140.6, 122.4, 80.0, 36.8, 8.8, 0.0], "largest_force_left_eV_per_A": 0.04}}, "top": {"r²SCAN+rVV10": {"a_b_c_A": [5.331, 5.025, 5.031], "angles_deg": [92.2, 91.0, 90.8], "volume_per_cation_site_A3": 33.66, "by_element": {"Zr": {"coordination": 6.0, "bond_A": 2.132, "bader_charge_e": 2.68}, "O": {"coordination": 3.0, "bond_A": 2.118, "bader_charge_e": -1.34}}, "mean_anion_shifts_from_fluorite_A": {"tetragonal_along_a": 0.364, "polar_along_c": 0.629, "antipolar_along_c": 0.629}, "mean_stress_in_the_plane_GPa": 5.0}, "gap_eV": {"r²SCAN+rVV10": 4.48, "HSE06": 5.48}}}}, "easiest_uniform_route": {"r²SCAN+rVV10": "with the layers changing roles or by the tetragonal structure (within 2 meV)", "r²SCAN": "by the tetragonal structure or with the layers changing roles (within 2 meV)", "PBEsol": "with the layers changing roles or by the tetragonal structure (within 2 meV)", "LDA": "with the layers changing roles or by the tetragonal structure (within 2 meV)", "HSE06": "with the layers changing roles or by the tetragonal structure (within 2 meV)"}, "lowest_free_path_found": {"search": "PET-MAD relaxed 14 paths, towards 3 reversed states. The one that was kept, by its r²SCAN+rVV10 top, began as the route across the cation planes, taken by single rows of oxygen. It has 5 high summits in PET-MAD, of which r²SCAN+rVV10 refined 2.", "barrier_meV_per_formula_unit": {"r²SCAN+rVV10": 30.4, "HSE06": 38.8}, "PET-MAD": {"deepest_well_on_the_way_under_both_polar_states_meV_per_formula_unit": 9}, "r²SCAN+rVV10": {"barrier_eV_per_cell": 0.97, "barrier_over_the_lowest_uniform_one": 0.79, "rows_of_oxygen_at_the_top": {"under a fifth of the way": 0, "on their way": 4, "over four fifths of the way": 4}}, "top": {"r²SCAN+rVV10": {"a_b_c_A": [5.328, 5.023, 5.067], "angles_deg": [91.8, 90.7, 90.9], "volume_per_cation_site_A3": 33.88, "by_element": {"Zr": {"coordination": 6.7, "bond_A": 2.147, "bader_charge_e": 2.69}, "O": {"coordination": 3.4, "bond_A": 2.143, "bader_charge_e": -1.34}}, "mean_anion_shifts_from_fluorite_A": {"tetragonal_along_a": 0.323, "polar_along_c": 0.752, "antipolar_along_c": 0.751}, "mean_stress_in_the_plane_GPa": 1.6}, "gap_eV": {"r²SCAN+rVV10": 4.52, "HSE06": 5.63}}}, "changes": {"from": "ZrO2, as a (111) film at 0% biaxial strain", "the barrier to uniform reversal by the tetragonal structure, in meV per formula unit": {"r²SCAN+rVV10": -4.2, "r²SCAN": -4.3, "PBEsol": -3.8, "LDA": -3.5, "HSE06": -3.8, "methods_agree_on_the_sign": "yes"}, "the barrier to uniform reversal with the layers changing roles, in meV per formula unit": {"r²SCAN+rVV10": -4.3, "r²SCAN": -4.2, "PBEsol": -4.0, "LDA": -3.6, "HSE06": -4.2, "methods_agree_on_the_sign": "yes"}, "the barrier to uniform reversal across the cation planes, in meV per formula unit": {"r²SCAN+rVV10": 8.1, "r²SCAN": 7.8, "PBEsol": 7.1, "LDA": 8.3, "HSE06": 7.6, "methods_agree_on_the_sign": "yes"}, "the barrier on the lowest free path found, in meV per formula unit": {"r²SCAN+rVV10": -12.0, "HSE06": -2.1, "methods_agree_on_the_sign": "yes among these, but there is no value in r²SCAN, PBEsol and LDA", "note": "The two paths lead to different reversed states, by different routes, which the methods can rank differently."}, "the polarisation that reverses by the tetragonal structure, in μC/cm²": {"r²SCAN+rVV10": -2.7, "r²SCAN": -2.9, "PBEsol": -2.6, "LDA": -2.3, "methods_agree_on_the_sign": "yes"}, "the polarisation that reverses across the cation planes, in μC/cm²": {"r²SCAN+rVV10": 1.7, "r²SCAN": 1.9, "PBEsol": 1.6, "LDA": 1.4, "methods_agree_on_the_sign": "yes"}}, "r²SCAN+rVV10_structure_at_the_top_with_the_layers_changing_roles": {"cell_A": [[10.522, -0.023, -0.064], [-0.125, 10.2, -0.064], [-0.125, -0.023, 10.204]], "fractional_positions": {"Zr": "0.0062 0.0047 0.0111; 0.0062 0.0047 0.5111; 0.9943 0.2490 0.2625; 0.9943 0.2490 0.7625; 0.0062 0.5047 0.0111; 0.0062 0.5047 0.5111; 0.9943 0.7490 0.2625; 0.9943 0.7490 0.7625; 0.2428 0.0004 0.2596; 0.2428 0.0004 0.7596; 0.2566 0.2450 0.0086; 0.2566 0.2450 0.5086; 0.2428 0.5004 0.2596; 0.2428 0.5004 0.7596; 0.2566 0.7450 0.0086; 0.2566 0.7450 0.5086; 0.5062 0.0047 0.0111; 0.5062 0.0047 0.5111; 0.4943 0.2490 0.2625; 0.4943 0.2490 0.7625; 0.5062 0.5047 0.0111; 0.5062 0.5047 0.5111; 0.4943 0.7490 0.2625; 0.4943 0.7490 0.7625; 0.7428 0.0004 0.2596; 0.7428 0.0004 0.7596; 0.7566 0.2450 0.0086; 0.7566 0.2450 0.5086; 0.7428 0.5004 0.2596; 0.7428 0.5004 0.7596; 0.7566 0.7450 0.0086; 0.7566 0.7450 0.5086", "O": "0.1491 0.1325 0.1386; 0.1033 0.1313 0.3882; 0.1491 0.1325 0.6386; 0.1033 0.1313 0.8882; 0.0866 0.3885 0.1558; 0.1606 0.3862 0.4051; 0.0866 0.3885 0.6559; 0.1606 0.3862 0.9051; 0.1491 0.6325 0.1386; 0.1033 0.6313 0.3882; 0.1491 0.6325 0.6386; 0.1033 0.6313 0.8882; 0.0866 0.8885 0.1559; 0.1606 0.8862 0.4051; 0.0866 0.8885 0.6559; 0.1606 0.8862 0.9051; 0.3987 0.1178 0.1379; 0.3536 0.1169 0.3881; 0.3987 0.1178 0.6379; 0.3536 0.1169 0.8881; 0.3373 0.3615 0.1563; 0.4106 0.3617 0.4062; 0.3373 0.3615 0.6563; 0.4106 0.3617 0.9062; 0.3987 0.6178 0.1379; 0.3536 0.6169 0.3881; 0.3987 0.6178 0.6379; 0.3536 0.6169 0.8881; 0.3373 0.8615 0.1563; 0.4106 0.8617 0.4062; 0.3373 0.8615 0.6563; 0.4106 0.8617 0.9062; 0.6491 0.1325 0.1386; 0.6033 0.1313 0.3882; 0.6491 0.1325 0.6386; 0.6033 0.1313 0.8882; 0.5866 0.3885 0.1558; 0.6606 0.3862 0.4051; 0.5866 0.3885 0.6558; 0.6606 0.3862 0.9051; 0.6491 0.6325 0.1386; 0.6033 0.6313 0.3882; 0.6491 0.6325 0.6386; 0.6033 0.6313 0.8882; 0.5866 0.8885 0.1559; 0.6606 0.8862 0.4051; 0.5866 0.8885 0.6559; 0.6606 0.8862 0.9051; 0.8987 0.1178 0.1379; 0.8536 0.1169 0.3881; 0.8987 0.1178 0.6379; 0.8536 0.1169 0.8881; 0.8373 0.3615 0.1563; 0.9106 0.3617 0.4062; 0.8373 0.3615 0.6563; 0.9106 0.3617 0.9062; 0.8987 0.6178 0.1379; 0.8536 0.6169 0.3881; 0.8987 0.6178 0.6379; 0.8536 0.6169 0.8881; 0.8373 0.8615 0.1563; 0.9106 0.8617 0.4062; 0.8373 0.8615 0.6563; 0.9106 0.8617 0.9062"}}, "notes_on_the_results": {"doubts": ["r²SCAN+rVV10 found no saddle near the free path's top, which was only relaxed across PET-MAD's path, and wasn't relaxed in other functionals.", "The free path's top lies at 1.76 eV a cell in PET-MAD and 0.97 in r²SCAN+rVV10, where an atom has moved 0.74 Å from the path. So the search is a poor guide here, and it wasn't tested that this saddle still joins the two states."]}, "run_times": ["tighter r²SCAN+rVV10 relaxations of the phases in our DFT code, 6 runs (96 atoms): 38 to 93 s each on 8 vCPUs (AMD EPYC, Intel Xeon).", "one route's r²SCAN+rVV10 relaxations and elastic bands in our DFT code, with starts and steps from PET-MAD, 3 runs (96 atoms): 598 to 1,398 s each on 4 vCPUs (AMD EPYC).", "a search for paths with PET-MAD, and its r²SCAN+rVV10 saddles in our DFT code (96 atoms): 824 s on 8 vCPUs (AMD EPYC).", "a search for paths with PET-MAD, and its r²SCAN+rVV10 saddles in our DFT code (96 atoms): 882 s on 16 vCPUs (AMD EPYC).", "r²SCAN+rVV10 single points in our DFT code, with a search for lower electronic states and Bader charges (96 atoms): 870 s on 8 vCPUs (AMD EPYC).", "the phases, bands and saddle relaxed again in r²SCAN, in our DFT code, with steps from PET-MAD (96 atoms): 868 s on 8 vCPUs (AMD EPYC).", "tighter r²SCAN relaxations of the phases in our DFT code (96 atoms): 164 s on 8 vCPUs (AMD EPYC).", "r²SCAN single points in our DFT code, with a search for lower electronic states (96 atoms): 197 s on 16 vCPUs (AMD EPYC).", "the phases, bands and saddle relaxed again in PBEsol, in our DFT code, with steps from PET-MAD (96 atoms): 1,079 s on 4 vCPUs (AMD EPYC).", "tighter PBEsol relaxations of the phases in our DFT code (96 atoms): 137 s on 8 vCPUs (AMD EPYC).", "PBEsol single points in our DFT code, with a search for lower electronic states (96 atoms): 45 s on 16 vCPUs (AMD EPYC).", "the phases, bands and saddle relaxed again in LDA, in our DFT code, with steps from PET-MAD (96 atoms): 1,155 s on 4 vCPUs (AMD EPYC).", "tighter LDA relaxations of the phases in our DFT code (96 atoms): 147 s on 8 vCPUs (AMD EPYC).", "LDA single points in our DFT code, with a search for lower electronic states (96 atoms): 50 s on 16 vCPUs (AMD EPYC).", "HSE06 single points in our DFT code, with a search for lower electronic states (96 atoms): 63 s on one H200.", "r²SCAN+rVV10 single points in our DFT code, with a search for lower electronic states and Berry phases (96 atoms): 671 s on 16 vCPUs (AMD EPYC).", "r²SCAN single points in our DFT code, with a search for lower electronic states and Berry phases (96 atoms): 567 s on 16 vCPUs (AMD EPYC).", "PBEsol single points in our DFT code, with a search for lower electronic states and Berry phases (96 atoms): 206 s on 16 vCPUs (AMD EPYC).", "LDA single points in our DFT code, with a search for lower electronic states and Berry phases (96 atoms): 187 s on 16 vCPUs (AMD EPYC)."]}